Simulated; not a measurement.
{"material": "amorphous Hf₀.₈Zr₀.₂O₁.₂₂N₀.₅₂ on Ge", "family": "amorphous insulators on silicon, germanium and other cubic channels", "design": {"channel": "Ge", "host": "Hf", "guest": "Zr", "share": 0.2, "nitrogen": 0.3}, "what": "one periodic stack of amorphous Hf₀.₈Zr₀.₂O₁.₂₂N₀.₅₂ and Ge(001), with two interfaces", "formula": "Hf37Zr9Ge88N28O66", "method": "A stack is periodic, with two abrupt interfaces on Ge(001), and has no native oxide, interlayer, hydrogen or fixed charge. The insulator has just enough extra anions to take the electrons of the faces' cut bonds. The insulator was melted and quenched between the faces by the learned potential PET-MAD, with every mass set to 25 u, under restraints that keep the channel whole, its back bonds free of anions, the anions apart and the film unpolarised. Then r²SCAN relaxed it for up to about eight steps at one k-point, with the channel's inner planes held, and lined up the two sides by the potentials at their atoms. The insulator's edges are medians over 6 cells of the glass alone, which PET-MAD quenched and r²SCAN relaxed. They are from PBE0 with 1/ε∞ of exact exchange, in one snapshot of PET-MAD's zero-point and 300 K vibrations. The channel's edges are HSE06's at r²SCAN's lattice, with the valence edge raised as spin–orbit coupling raises r²SCAN's. The code is our DFT code, but for the channel's lattice and spin–orbit shift and the glass's ε∞, which are VASP's.", "check_against_measurements": {"summary": "This method failed its check, against internal photoemission from one group on 12 channels and photoemission from seven groups on silicon. Between channels, a change in the insulator's conduction edge over the channel's valence edge was 0.68 eV off (root mean square), where 0.5 was allowed and predicting no change gives 0.70. A change of insulator was 0.69 eV off for electrons, against 0.64, and 0.87 for holes, against 0.92. Without silica, both were about twice as far off as predicting no change. Against internal photoemission, the conduction edges of insulators other than silica lay 0.5 eV too low on silicon, on average, and 0.5 eV too high on germanium. Barriers for holes were 0.7 eV too high on average, and Al₂O₃'s and HfO₂'s on silicon 0.9 to 2.3 eV too high. Nine of the alloy channels weren't compared, SiGe among them. The channel's gap, which the barrier for electrons subtracts, is unchecked, as are the density, the permittivity and the bonds.", "properties": {}}, "caveats": ["The potential feels no long-range field, and it sets where the ions near the interface end up, and so the interface's dipole. Melting eight pairs again in r²SCAN moved their mean barriers by up to 0.7 eV, and the standard errors leave that out.", "A stack has a gap if r²SCAN gives it over 0.3 eV at its one k-point. The others are averaged in, and the mean is unsound if they are the majority.", "By our own rule, a cell is partly crystallised if its cations' strongest Bragg peak is over half a perfect crystal's. Glassy ones have 0.15 to 0.4 of it, and some lie between.", "The hybrid's gaps of these glasses can miss those of real films by about 2 eV either way. Silica's is 9.9 eV against a measured 8.9 (Afanas'ev and Stesmans, 2000)."], "against_photoemission": "This very pair wasn't compared. In the check's HfO₂ on Ge, the insulator's conduction edge over the channel's valence edge is 0.52 eV above one group's measured value, and the barrier for holes is within 0.1 eV of what follows from that group's gap of the insulator. Nitrogen moves the valence edge, and this design may miss by another amount.", "this_stack": {"electron_barrier_ev": 2.057, "hole_barrier_ev": 1.646, "r2scan_gap_at_one_k_point_ev": 0.068}, "mean_of_all_stacks": {"electron_barrier_ev": 1.914, "hole_barrier_ev": 1.787, "percent_with_a_gap": 50.0}, "partly_crystallised": false, "strongest_bragg_peak_of_the_cations": 0.271, "mean_atom_of_the_channel_faces": {"bonds_to_insulator_anions": 1.875, "bonds_to_insulator_cations": 0.062, "bonds_along_the_face": 0.0, "share_with_under_four_bonds": 0.125}, "largest_force_left_ev_angstrom": 0.458, "quench_ps": 13.8, "structure_from_learned_potential": {"lattice_angstrom": [[11.361, 0.0, 0.0], [0.0, 11.361, 0.0], [0.0, 0.0, 30.505]], "sites_fractional": [["Ge", 0.9931, 0.981, 0.4758], ["Ge", 0.258, 0.2372, 0.4645], ["Ge", 0.0163, 0.5376, 0.465], ["Ge", 0.2324, 0.7383, 0.4647], ["Ge", 0.5119, 0.043, 0.4815], ["Ge", 0.7279, 0.2582, 0.4629], ["Ge", 0.5233, 0.5127, 0.4605], ["Ge", 0.7273, 0.7231, 0.4753], ["Ge", 0.1237, 0.3779, 0.4239], ["Ge", 0.3882, 0.1203, 0.4187], ["Ge", 0.1176, 0.8739, 0.4197], ["Ge", 0.3757, 0.629, 0.4198], ["Ge", 0.6263, 0.3827, 0.4102], ["Ge", 0.8841, 0.1297, 0.428], ["Ge", 0.6224, 0.8849, 0.4329], ["Ge", 0.8681, 0.6389, 0.4189], ["Ge", 0.0002, 0.2506, 0.3757], ["Ge", 0.2488, 0.9989, 0.3743], ["Ge", 0.9987, 0.7521, 0.3717], ["Ge", 0.2522, 0.499, 0.3746], ["Ge", 0.5003, 0.25, 0.3704], ["Ge", 0.7526, 0.0017, 0.3796], ["Ge", 0.5038, 0.7594, 0.3768], ["Ge", 0.7581, 0.5065, 0.3704], ["Ge", 0.125, 0.125, 0.3259], ["Ge", 0.375, 0.375, 0.3259], ["Ge", 0.125, 0.625, 0.3259], ["Ge", 0.375, 0.875, 0.3259], ["Ge", 0.625, 0.125, 0.3259], ["Ge", 0.875, 0.375, 0.3259], ["Ge", 0.625, 0.625, 0.3259], ["Ge", 0.875, 0.875, 0.3259], ["Ge", 0.0, 0.0, 0.2793], ["Ge", 0.25, 0.25, 0.2793], ["Ge", 0.0, 0.5, 0.2793], ["Ge", 0.25, 0.75, 0.2793], ["Ge", 0.5, 0.0, 0.2793], ["Ge", 0.75, 0.25, 0.2793], ["Ge", 0.5, 0.5, 0.2793], ["Ge", 0.75, 0.75, 0.2793], ["Ge", 0.125, 0.375, 0.2328], ["Ge", 0.375, 0.125, 0.2328], ["Ge", 0.125, 0.875, 0.2328], ["Ge", 0.375, 0.625, 0.2328], ["Ge", 0.625, 0.375, 0.2328], ["Ge", 0.875, 0.125, 0.2328], ["Ge", 0.625, 0.875, 0.2328], ["Ge", 0.875, 0.625, 0.2328], ["Ge", 0.0, 0.25, 0.1862], ["Ge", 0.25, 0.0, 0.1862], ["Ge", 0.0, 0.75, 0.1862], ["Ge", 0.25, 0.5, 0.1862], ["Ge", 0.5, 0.25, 0.1862], ["Ge", 0.75, 0.0, 0.1862], ["Ge", 0.5, 0.75, 0.1862], ["Ge", 0.75, 0.5, 0.1862], ["Ge", 0.125, 0.125, 0.1397], ["Ge", 0.375, 0.375, 0.1397], ["Ge", 0.125, 0.625, 0.1397], ["Ge", 0.375, 0.875, 0.1397], ["Ge", 0.625, 0.125, 0.1397], ["Ge", 0.875, 0.375, 0.1397], ["Ge", 0.625, 0.625, 0.1397], ["Ge", 0.875, 0.875, 0.1397], ["Ge", 0.004, 0.0015, 0.0925], ["Ge", 0.2443, 0.2533, 0.0919], ["Ge", 0.0081, 0.488, 0.0905], ["Ge", 0.2557, 0.7454, 0.0914], ["Ge", 0.5054, 0.9971, 0.0967], ["Ge", 0.7588, 0.2471, 0.0903], ["Ge", 0.5032, 0.5047, 0.0902], ["Ge", 0.755, 0.7434, 0.0927], ["Ge", 0.1182, 0.3599, 0.0363], ["Ge", 0.3868, 0.128, 0.055], ["Ge", 0.1308, 0.8743, 0.0474], ["Ge", 0.387, 0.6363, 0.0398], ["Ge", 0.6461, 0.3903, 0.0445], ["Ge", 0.9062, 0.1429, 0.0422], ["Ge", 0.6352, 0.8839, 0.0506], ["Ge", 0.8761, 0.6088, 0.0461], ["Ge", 0.9507, 0.2887, 0.9718], ["Ge", 0.2776, 0.9942, 0.0073], ["Ge", 0.9949, 0.7471, 0.0044], ["Ge", 0.2829, 0.4725, 0.9973], ["Ge", 0.4976, 0.2707, 0.0105], ["Ge", 0.7987, 0.9766, 0.0107], ["Ge", 0.5349, 0.7719, 0.9936], ["Ge", 0.7316, 0.5382, 0.9888], ["N", 0.4532, 0.4827, 0.6543], ["Hf", 0.4742, 0.3256, 0.6859], ["Hf", 0.5407, 0.0185, 0.7002], ["Hf", 0.4778, 0.7935, 0.7979], ["O", 0.37, 0.0369, 0.6785], ["O", 0.4317, 0.0627, 0.9055], ["N", 0.5667, 0.8527, 0.9375], ["O", 0.0828, 0.4412, 0.8071], ["Hf", 0.7849, 0.7764, 0.82], ["Hf", 0.118, 0.5526, 0.554], ["O", 0.7359, 0.3538, 0.5116], ["O", 0.9061, 0.9014, 0.7052], ["N", 0.642, 0.1242, 0.7451], ["O", 0.5528, 0.7731, 0.5693], ["O", 0.4456, 0.9294, 0.8426], ["Hf", 0.1084, 0.2238, 0.7679], ["N", 0.8211, 0.6715, 0.767], ["O", 0.9574, 0.4963, 0.5203], ["N", 0.3873, 0.3566, 0.978], ["O", 0.9793, 0.4721, 0.6656], ["O", 0.546, 0.1771, 0.6583], ["N", 0.86, 0.8352, 0.9945], ["O", 0.4202, 0.2955, 0.5817], ["N", 0.8355, 0.5207, 0.8432], ["Zr", 0.3875, 0.7383, 0.5553], ["O", 0.1603, 0.4084, 0.5854], ["Hf", 0.3742, 0.2207, 0.9294], ["O", 0.6779, 0.8864, 0.7831], ["O", 0.0015, 0.1995, 0.9262], ["Hf", 0.3927, 0.8737, 0.9071], ["N", 0.7706, 0.6229, 0.6802], ["O", 0.0961, 0.3488, 0.7204], ["Hf", 0.9127, 0.8735, 0.9305], ["O", 0.3003, 0.2974, 0.6583], ["Zr", 0.9263, 0.3032, 0.6869], ["O", 0.2141, 0.1213, 0.7288], ["Hf", 0.8283, 0.0324, 0.7475], ["N", 0.3056, 0.477, 0.8416], ["O", 0.5649, 0.9793, 0.6262], ["O", 0.3025, 0.7851, 0.6905], ["N", 0.5578, 0.689, 0.6602], ["O", 0.8092, 0.5307, 0.5997], ["O", 0.7876, 0.1039, 0.8071], ["N", 0.6382, 0.5919, 0.4913], ["O", 0.4603, 0.4053, 0.4967], ["N", 0.0193, 0.2225, 0.8308], ["Hf", 0.1215, 0.0604, 0.9198], ["Hf", 0.7714, 0.5237, 0.5367], ["N", 0.4504, 0.9416, 0.7547], ["O", 0.0441, 0.1674, 0.6559], ["O", 0.1354, 0.827, 0.7619], ["Hf", 0.9727, 0.77, 0.7429], ["O", 0.7795, 0.0129, 0.9508], ["N", 0.1019, 0.6985, 0.8482], ["N", 0.6473, 0.3848, 0.6916], ["O", 0.2777, 0.5476, 0.739], ["Hf", 0.6115, 0.0321, 0.9285], ["O", 0.8153, 0.7767, 0.6092], ["Hf", 0.2529, 0.988, 0.5394], ["N", 0.8456, 0.0193, 0.6004], ["O", 0.2413, 0.5826, 0.6531], ["O", 0.6023, 0.1803, 0.4877], ["N", 0.8483, 0.3615, 0.7484], ["Hf", 0.3227, 0.0835, 0.8414], ["Zr", 0.9061, 0.8812, 0.5634], ["O", 0.4682, 0.3327, 0.7505], ["Zr", 0.8828, 0.1502, 0.8611], ["Hf", 0.6754, 0.7241, 0.7202], ["Hf", 0.6447, 0.5165, 0.6451], ["Hf", 0.9253, 0.5841, 0.8986], ["Hf", 0.6739, 0.3109, 0.7524], ["O", 0.4502, 0.3329, 0.8859], ["O", 0.2452, 0.108, 0.9677], ["O", 0.6165, 0.4617, 0.5764], ["Hf", 0.3911, 0.5185, 0.8988], ["O", 0.9794, 0.9897, 0.8786], ["N", 0.8196, 0.7555, 0.8887], ["N", 0.2093, 0.9063, 0.8896], ["O", 0.2758, 0.0834, 0.5974], ["N", 0.7822, 0.5222, 0.9315], ["Hf", 0.2078, 0.5923, 0.8014], ["O", 0.7743, 0.2698, 0.8869], ["O", 0.036, 0.8864, 0.6114], ["O", 0.8132, 0.7031, 0.5252], ["N", 0.1344, 0.6269, 0.4904], ["N", 0.0245, 0.7176, 0.9441], ["N", 0.2352, 0.194, 0.8873], ["Hf", 0.5619, 0.3256, 0.5414], ["Hf", 0.1273, 0.524, 0.6997], ["Hf", 0.0909, 0.8797, 0.8265], ["N", 0.367, 0.7001, 0.8994], ["O", 0.5442, 0.1755, 0.9644], ["O", 0.6663, 0.0352, 0.8695], ["Hf", 0.7064, 0.423, 0.8713], ["O", 0.5189, 0.6733, 0.7472], ["O", 0.3087, 0.5777, 0.5645], ["Zr", 0.738, 0.1513, 0.6242], ["O", 0.0429, 0.4519, 0.9001], ["O", 0.0439, 0.6998, 0.6812], ["N", 0.4356, 0.0384, 0.5341], ["O", 0.253, 0.5312, 0.9428], ["Hf", 0.3222, 0.4306, 0.6084], ["O", 0.6187, 0.1804, 0.5752], ["O", 0.9722, 0.1305, 0.7439], ["O", 0.2843, 0.8372, 0.5932], ["O", 0.6657, 0.8871, 0.6934], ["O", 0.8312, 0.2925, 0.6309], ["O", 0.0598, 0.6671, 0.5957], ["N", 0.9251, 0.8812, 0.7969], ["Zr", 0.2216, 0.1368, 0.6611], ["O", 0.6173, 0.3721, 0.8138], ["Hf", 0.1281, 0.3413, 0.861], ["N", 0.6205, 0.6467, 0.9747], ["Hf", 0.1817, 0.7206, 0.9059], ["O", 0.2636, 0.2496, 0.8053], ["Hf", 0.4606, 0.1061, 0.5968], ["O", 0.4719, 0.1621, 0.8211], ["O", 0.2081, 0.0044, 0.8017], ["O", 0.3524, 0.8898, 0.9742], ["Hf", 0.9122, 0.5004, 0.7835], ["Zr", 0.4228, 0.3406, 0.8155], ["O", 0.2064, 0.1261, 0.4996], ["N", 0.3108, 0.8286, 0.5052], ["O", 0.6092, 0.7384, 0.8423], ["O", 0.3246, 0.7245, 0.8014], ["Hf", 0.1691, 0.7878, 0.6416], ["Hf", 0.6516, 0.6937, 0.9075], ["O", 0.1472, 0.95, 0.6752], ["Hf", 0.965, 0.0061, 0.6545], ["Zr", 0.6408, 0.8157, 0.6234], ["Hf", 0.4013, 0.6331, 0.6927], ["O", 0.0694, 0.9539, 0.528], ["O", 0.8193, 0.1103, 0.6842], ["O", 0.0416, 0.9669, 0.9634], ["O", 0.051, 0.6, 0.7548], ["Hf", 0.6018, 0.0436, 0.8066], ["O", 0.8624, 0.9214, 0.499], ["Hf", 0.9045, 0.632, 0.6391], ["Zr", 0.2701, 0.9413, 0.7332], ["O", 0.5694, 0.5365, 0.8888]]}, "structure_after_r2scan": {"lattice_angstrom": [[11.361, 0.0, 0.0], [0.0, 11.361, 0.0], [0.0, 0.0, 30.505]], "sites_fractional": [["Ge", 0.9823, 0.9795, 0.4728], ["Ge", 0.2446, 0.2358, 0.4607], ["Ge", 0.007, 0.5393, 0.4647], ["Ge", 0.2251, 0.7381, 0.4651], ["Ge", 0.5001, 0.0425, 0.4826], ["Ge", 0.7176, 0.2569, 0.4631], ["Ge", 0.5117, 0.5102, 0.4587], ["Ge", 0.7172, 0.719, 0.4729], ["Ge", 0.1157, 0.3813, 0.4228], ["Ge", 0.3818, 0.1204, 0.4183], ["Ge", 0.1131, 0.874, 0.4188], ["Ge", 0.3691, 0.6313, 0.4186], ["Ge", 0.6205, 0.381, 0.4094], ["Ge", 0.8764, 0.1318, 0.4271], ["Ge", 0.617, 0.8862, 0.4331], ["Ge", 0.8617, 0.6381, 0.4178], ["Ge", 0.9979, 0.2493, 0.3752], ["Ge", 0.2459, 0.9974, 0.3738], ["Ge", 0.9963, 0.7499, 0.3714], ["Ge", 0.2494, 0.4984, 0.3741], ["Ge", 0.4969, 0.2471, 0.3701], ["Ge", 0.7486, 0.0004, 0.3792], ["Ge", 0.5023, 0.7587, 0.3766], ["Ge", 0.755, 0.5033, 0.3703], ["Ge", 0.125, 0.125, 0.3259], ["Ge", 0.375, 0.375, 0.3259], ["Ge", 0.125, 0.625, 0.3259], ["Ge", 0.375, 0.875, 0.3259], ["Ge", 0.625, 0.125, 0.3259], ["Ge", 0.875, 0.375, 0.3259], ["Ge", 0.625, 0.625, 0.3259], ["Ge", 0.875, 0.875, 0.3259], ["Ge", 0.0, 0.0, 0.2793], ["Ge", 0.25, 0.25, 0.2793], ["Ge", 0.0, 0.5, 0.2793], ["Ge", 0.25, 0.75, 0.2793], ["Ge", 0.5, 0.0, 0.2793], ["Ge", 0.75, 0.25, 0.2793], ["Ge", 0.5, 0.5, 0.2793], ["Ge", 0.75, 0.75, 0.2793], ["Ge", 0.125, 0.375, 0.2328], ["Ge", 0.375, 0.125, 0.2328], ["Ge", 0.125, 0.875, 0.2328], ["Ge", 0.375, 0.625, 0.2328], ["Ge", 0.625, 0.375, 0.2328], ["Ge", 0.875, 0.125, 0.2328], ["Ge", 0.625, 0.875, 0.2328], ["Ge", 0.875, 0.625, 0.2328], ["Ge", 0.0, 0.25, 0.1862], ["Ge", 0.25, 0.0, 0.1862], ["Ge", 0.0, 0.75, 0.1862], ["Ge", 0.25, 0.5, 0.1862], ["Ge", 0.5, 0.25, 0.1862], ["Ge", 0.75, 0.0, 0.1862], ["Ge", 0.5, 0.75, 0.1862], ["Ge", 0.75, 0.5, 0.1862], ["Ge", 0.125, 0.125, 0.1397], ["Ge", 0.375, 0.375, 0.1397], ["Ge", 0.125, 0.625, 0.1397], ["Ge", 0.375, 0.875, 0.1397], ["Ge", 0.625, 0.125, 0.1397], ["Ge", 0.875, 0.375, 0.1397], ["Ge", 0.625, 0.625, 0.1397], ["Ge", 0.875, 0.875, 0.1397], ["Ge", 0.0011, 0.0014, 0.0929], ["Ge", 0.2456, 0.251, 0.0921], ["Ge", 0.0056, 0.4879, 0.0904], ["Ge", 0.2523, 0.747, 0.091], ["Ge", 0.5029, 0.9965, 0.0978], ["Ge", 0.7567, 0.2502, 0.0912], ["Ge", 0.5009, 0.5064, 0.0898], ["Ge", 0.7532, 0.7446, 0.0923], ["Ge", 0.1109, 0.3509, 0.0378], ["Ge", 0.3809, 0.1177, 0.0541], ["Ge", 0.1224, 0.8724, 0.0465], ["Ge", 0.3774, 0.6323, 0.0377], ["Ge", 0.6417, 0.3884, 0.0442], ["Ge", 0.9018, 0.1464, 0.0436], ["Ge", 0.6287, 0.8844, 0.0507], ["Ge", 0.871, 0.6079, 0.0454], ["Ge", 0.9318, 0.2882, 0.9765], ["Ge", 0.2569, 0.0005, 0.0048], ["Ge", 0.9816, 0.7493, 0.0028], ["Ge", 0.2789, 0.4553, 0.9989], ["Ge", 0.4985, 0.257, 0.0133], ["Ge", 0.7888, 0.9828, 0.0119], ["Ge", 0.5262, 0.7708, 0.995], ["Ge", 0.7232, 0.5385, 0.9879], ["N", 0.4294, 0.4902, 0.6527], ["Hf", 0.4543, 0.3337, 0.6854], ["Hf", 0.5206, 0.0262, 0.6998], ["Hf", 0.458, 0.8055, 0.7964], ["O", 0.3529, 0.0538, 0.6746], ["O", 0.4175, 0.069, 0.9071], ["N", 0.5492, 0.8544, 0.9376], ["O", 0.0627, 0.4393, 0.8014], ["Hf", 0.7615, 0.7897, 0.8191], ["Hf", 0.1032, 0.5603, 0.5542], ["O", 0.7237, 0.3535, 0.5106], ["O", 0.8855, 0.9138, 0.7026], ["N", 0.6223, 0.1325, 0.7438], ["O", 0.5404, 0.7781, 0.5684], ["O", 0.432, 0.9402, 0.8411], ["Hf", 0.0884, 0.2426, 0.7674], ["N", 0.7964, 0.684, 0.7654], ["O", 0.946, 0.4987, 0.5188], ["N", 0.382, 0.3375, 0.9855], ["O", 0.9527, 0.4877, 0.6649], ["O", 0.531, 0.188, 0.6561], ["N", 0.8526, 0.845, 0.9944], ["O", 0.4009, 0.3014, 0.5784], ["N", 0.8137, 0.5236, 0.8418], ["Zr", 0.3743, 0.7437, 0.5574], ["O", 0.1403, 0.4167, 0.5853], ["Hf", 0.3616, 0.2301, 0.9292], ["O", 0.6464, 0.8934, 0.7835], ["O", 0.9741, 0.1987, 0.9296], ["Hf", 0.3822, 0.8812, 0.9061], ["N", 0.7411, 0.6461, 0.6744], ["O", 0.0762, 0.3608, 0.7156], ["Hf", 0.8903, 0.8788, 0.9287], ["O", 0.2844, 0.3039, 0.655], ["Zr", 0.9069, 0.3147, 0.6851], ["O", 0.1931, 0.1392, 0.7255], ["Hf", 0.8124, 0.0466, 0.7466], ["N", 0.2801, 0.4858, 0.8387], ["O", 0.5449, 0.9826, 0.6258], ["O", 0.2784, 0.7985, 0.6892], ["N", 0.5271, 0.6973, 0.6582], ["O", 0.7897, 0.5375, 0.5982], ["O", 0.7659, 0.1213, 0.8058], ["N", 0.6279, 0.5888, 0.4878], ["O", 0.4465, 0.3993, 0.4924], ["N", 0.0049, 0.2265, 0.8318], ["Hf", 0.1038, 0.0759, 0.9172], ["Hf", 0.759, 0.5239, 0.5356], ["N", 0.4244, 0.9513, 0.7517], ["O", 0.0218, 0.1792, 0.6525], ["O", 0.109, 0.8421, 0.7591], ["Hf", 0.9476, 0.7815, 0.7406], ["O", 0.7654, 0.0172, 0.9517], ["N", 0.0765, 0.7261, 0.8469], ["N", 0.6242, 0.3983, 0.6912], ["O", 0.2508, 0.5624, 0.7385], ["Hf", 0.5992, 0.0361, 0.9286], ["O", 0.7984, 0.788, 0.6049], ["Hf", 0.2374, 0.9899, 0.5395], ["N", 0.8281, 0.0336, 0.5977], ["O", 0.2166, 0.5987, 0.6523], ["O", 0.5926, 0.1775, 0.4861], ["N", 0.8272, 0.3712, 0.7465], ["Hf", 0.2983, 0.0854, 0.8411], ["Zr", 0.8879, 0.8957, 0.5623], ["O", 0.4464, 0.3387, 0.7496], ["Zr", 0.8629, 0.1595, 0.8607], ["Hf", 0.6508, 0.7317, 0.7207], ["Hf", 0.6198, 0.5249, 0.6432], ["Hf", 0.9107, 0.5884, 0.8974], ["Hf", 0.6533, 0.3197, 0.7522], ["O", 0.4297, 0.346, 0.8856], ["O", 0.219, 0.1183, 0.9678], ["O", 0.5982, 0.4649, 0.5736], ["Hf", 0.3629, 0.5359, 0.8955], ["O", 0.954, 0.9969, 0.8775], ["N", 0.8005, 0.7624, 0.8871], ["N", 0.2011, 0.9419, 0.8789], ["O", 0.2561, 0.0895, 0.5949], ["N", 0.7662, 0.5246, 0.9295], ["Hf", 0.1843, 0.6086, 0.8012], ["O", 0.7509, 0.278, 0.8854], ["O", 0.0173, 0.8984, 0.6088], ["O", 0.801, 0.7011, 0.5223], ["N", 0.1243, 0.6283, 0.4887], ["N", 0.9986, 0.7123, 0.9429], ["N", 0.2203, 0.2042, 0.887], ["Hf", 0.5456, 0.3261, 0.5402], ["Hf", 0.1028, 0.5376, 0.6991], ["Hf", 0.0654, 0.9031, 0.8212], ["N", 0.3175, 0.7126, 0.9016], ["O", 0.5417, 0.1777, 0.9636], ["O", 0.6542, 0.0393, 0.8695], ["Hf", 0.6828, 0.4304, 0.871], ["O", 0.493, 0.6822, 0.7459], ["O", 0.2921, 0.5838, 0.5628], ["Zr", 0.7181, 0.1631, 0.6233], ["O", 0.0276, 0.458, 0.8961], ["O", 0.0184, 0.7134, 0.6795], ["N", 0.4184, 0.0426, 0.5335], ["O", 0.2526, 0.483, 0.9415], ["Hf", 0.3059, 0.4334, 0.6065], ["O", 0.597, 0.1818, 0.5739], ["O", 0.9538, 0.1464, 0.7418], ["O", 0.2639, 0.8456, 0.5917], ["O", 0.6433, 0.8928, 0.6935], ["O", 0.8097, 0.3047, 0.629], ["O", 0.0392, 0.6762, 0.5938], ["N", 0.8958, 0.8999, 0.7929], ["Zr", 0.1981, 0.1487, 0.659], ["O", 0.5961, 0.3808, 0.8127], ["Hf", 0.1186, 0.3515, 0.8585], ["N", 0.6177, 0.6532, 0.9756], ["Hf", 0.1476, 0.775, 0.9053], ["O", 0.2426, 0.259, 0.804], ["Hf", 0.4406, 0.11, 0.599], ["O", 0.4508, 0.1689, 0.8215], ["O", 0.1859, 0.0233, 0.7959], ["O", 0.3198, 0.8976, 0.9683], ["Hf", 0.8902, 0.5077, 0.7826], ["Zr", 0.4019, 0.3462, 0.8151], ["O", 0.1925, 0.1313, 0.4966], ["N", 0.3018, 0.829, 0.5051], ["O", 0.5859, 0.7469, 0.8431], ["O", 0.3043, 0.736, 0.8006], ["Hf", 0.1479, 0.798, 0.6408], ["Hf", 0.6372, 0.6978, 0.9073], ["O", 0.1262, 0.9645, 0.6725], ["Hf", 0.9455, 0.0176, 0.6526], ["Zr", 0.6248, 0.8191, 0.6247], ["Hf", 0.3749, 0.6447, 0.6918], ["O", 0.058, 0.96, 0.5246], ["O", 0.8007, 0.1205, 0.682], ["O", 0.0547, 0.935, 0.9511], ["O", 0.027, 0.6133, 0.7547], ["Hf", 0.5836, 0.0557, 0.8075], ["O", 0.8501, 0.9244, 0.4953], ["Hf", 0.8831, 0.6429, 0.6363], ["Zr", 0.2467, 0.9579, 0.7311], ["O", 0.5445, 0.5483, 0.8897]]}, "definitions": "The barrier for holes is the channel's valence edge less the insulator's, and that for electrons is the insulator's conduction edge less the channel's. By our own rule, the glass's valence edge passes over one filled level for every 20 anions, which in oxides usually puts it 0.2 to 0.7 eV under the highest, and with nitrogen can put it further. Its conduction edge passes over up to as many empty levels that are spread over fewer than ten atoms.", "run_times": ["r²SCAN and HSE06 on the channel's crystal in our DFT code (8 atoms): 44 s on 16 vCPUs (Intel Xeon).", "melt, quench and vibrations of the glass with PET-MAD, 6 runs (96 atoms): 1,686 to 1,730 s each on 4 vCPUs (AMD EPYC).", "r²SCAN relaxation of the glass in our DFT code, 6 runs (96 atoms): 181 to 949 s each on 16 vCPUs (AMD EPYC, Intel Xeon).", "levels of the glass in our DFT code, once with HSE06 and twice with dielectric-dependent PBE0, 6 runs (96 atoms): 407 to 654 s each on 16 vCPUs (AMD EPYC, Intel Xeon).", "melt and quench of the insulator on the channel with PET-MAD, 10 runs (228 atoms): 990 to 1,280 s each on 16 vCPUs (AMD EPYC).", "r²SCAN relaxation of the stack in our DFT code, 10 runs (228 atoms): 233 to 1,246 s each on 16 vCPUs (AMD EPYC, Intel Xeon)."]}